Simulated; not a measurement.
{"subject": "Diffusion of one Nb adatom on graphene", "series": ["Adatoms on graphene, in which the adatom changes", "Nb adatoms on free-standing monolayers, in which the monolayer changes"], "substrate": "The cell has C₅₀ and one adatom, in 12.27 × 12.27 Å at 60°, and is 15.5 Å high. The sheet is free-standing, with no atom held, and its unstrained r²SCAN+rVV10 lattice constant is 2.455 Å. The clean slab was relaxed in each semilocal method, also from one random shake, which found nothing lower by over 0.02 eV.", "method": {"r²SCAN+rVV10": "Plane-wave PAW in the DFT code, with a cutoff of 450 eV (the middle of a smooth one), 4 × 4 k-points centred on Γ, Gaussian smearing of 0.05 eV extrapolated to zero, and a dipole correction. Spin is collinear, with a free moment. Each site and saddle is converged to 0.03 eV/Å on DFT's own forces, and each saddle's DFT curvature along its path is negative or nearly zero, unless a doubt says otherwise. Forces had an SCF tolerance of 1e-6 eV an atom, which is looser than the default. Each energy had the default, and the program's search for lower electronic states.", "rev-vdW-DF2": "Converged in the same way at its own lattice constant (+0.4%), with a cutoff of 420 eV. Its points began at r²SCAN+rVV10's, and it had no search of its own for other sites or paths.", "PBEsol": "Converged in the same way at its own lattice constant (+0.2%), with a cutoff of 420 eV. Its points began at r²SCAN+rVV10's, and it had no search of its own for other sites or paths.", "search": "The learned potential PET-MAD-S v1.6.0 and then PET-OMat-S v1.0.0, corrected to this case's 20 r²SCAN+rVV10 points, proposed the structures. From 4 unlike places it found 1 site and traced 3 paths between sites. Exchange with the surface's atoms isn't covered. Every energy here is DFT's, but which sites a saddle joins, and the stability of each point in other directions, rest on that corrected potential.", "left_out": "The energies have no zero-point or thermal part, and no spin–orbit coupling. The cell is neutral, and the surface has no defects but those named."}, "known_errors": ["Against 87 measured barriers on flat faces, mostly of metals, r²SCAN+rVV10's median error is 26% (0.08 eV), more often too high than too low, which misses our mark of 20%. Between cases that share an adatom or a substrate and differ by over 0.1 eV, it has the right order in 169 of 186 pairs, with a mean error of 47% of the mean difference. The measurements have errors too, and those of different laboratories sometimes differ severalfold. Only 9 of them aren't on metals (Ge(001), Si(001), TiO2(110), graphene), and there the median error is 31% (0.09 eV), or 26% in PBEsol.", "Against 26 measured adsorption energies of metal atoms, nearly all on metals, r²SCAN+rVV10's median error is 26% (0.53 eV; always guessing the measured median gives 15%), and it binds too strongly in 21. That misses our mark of 10%.", "A harder search from other starts, begun on another potential, was made for 10 random cases of this sort. It changed 1 of 8 barriers by over 0.03 eV (+0.03 eV), and 1 more had a value in only one of the searches. Rearranged structures are only met by chance, and it met one over 0.1 eV below the usual search's lowest in none of those cases. In one its lowest site was 0.4 eV (15%) higher.", "In 5 random cases on sheets, a wider cell changed barriers by a mean of 0.01 eV (2% of their mean size) and at most 0.02 eV, and adsorption energies by a mean of 0.03 eV (1% of their mean size) and at most 0.08 eV. In 1 case the larger cell gave no barrier."], "meanings": "An adsorption energy is from the clean slab and the free atom, and is negative where the atom binds. A barrier for hopping is the highest saddle on the lowest route that was found from the adatom's lowest site to a copy of it, less that site's energy. A structure counts as rearranged, and not as a site, if an atom of the slab has left its place, or if the adatom lies over 2 Å below where it would touch the slab from above (by covalent radii).", "doubts": ["Some of these results are doubtful; see the notes after them."], "energies_eV": {"barrier for hopping, in the easiest direction": {"r²SCAN+rVV10": 0.219, "PBEsol": 0.587}, "adsorption energy": {"r²SCAN+rVV10": -1.301, "PBEsol": -1.994}}, "agreement_between_methods": ["The barrier for hopping spans 0.368 eV among these 3 methods, or 95% of their mean size.", "The adsorption energy spans 0.693 eV among these 3 methods, or 42% of their mean size.", "They agree on the sign of each energy that more than one of them gives."], "rates_per_second": {"about": "At 25, 100, 250 and 400 °C, for crossing one copy of that saddle from the site that its barrier counts from, by transition-state theory with no tunnelling or recrossing. The prefactors haven't been checked against measurements, and an error of 0.1 eV in a barrier changes a rate 49-fold at 25 °C and 5.6-fold at 400 °C.", "hopping, in the easiest direction": {"prefactor": "6.2e12, 7.8e12, 1.1e13, 1.4e13 (assumed to be kT/h, so these rates may be tenfold off or more)", "r²SCAN+rVV10": "1.2e9, 8.6e9, 8.5e10, 3.2e11", "rev-vdW-DF2": "4.9e6, 1.0e8, 3.6e9, 2.8e10", "PBEsol": "7.4e2, 9.2e4, 2.4e7, 5.7e8", "fastest_over_slowest": "1.7e6, 9.3e4, 3.5e3, 5.7e2"}}, "routes_in_r²SCAN+rVV10": {"barrier for hopping, in the easiest direction": "Routes of this height span the whole plane. On the corrected potential one of them has 2 moves, of 2.0 and 0.4 Å, and advances by (-2.5, 0.0) Å."}, "sites_and_saddles_in_r²SCAN+rVV10": {"lowest site": {"place": "0.2 Å from a hexagon's centre", "nearest_neighbours_A": "2 C at 2.37, 1 C at 2.46, 1 C at 2.47, 2 C at 2.58", "height_over_the_clean_slab's_outermost_atom_A": 1.99, "most_displaced_atom_of_the_slab": "C, by 0.03 Å", "adatom's_Bader_charge_e": 0.68, "adatom's_Hirshfeld_moment_muB": 3.48, "cell's_moment_muB": 4.25, "change_in_the_work_function_eV": -0.58, "atoms_around_the_adatom_A": "Nb 0.00 0.00 0.00; C 1.03 -0.72 -2.01; C 1.03 0.71 -2.01; C -0.21 -1.43 -2.00; C -0.21 1.43 -2.00; C -1.45 -0.71 -2.01; C -1.45 0.71 -2.02; C 2.26 -1.43 -1.99; C 2.26 1.43 -1.99; C -0.21 -2.85 -1.98; C -0.21 2.85 -1.99; C -2.67 -1.42 -2.00; C -2.67 1.42 -2.00; C 3.48 -0.71 -1.99; C 3.48 0.71 -1.99; C 2.25 -2.84 -1.99; C 2.25 2.84 -1.99; C 1.02 -3.55 -1.99; C 1.02 3.55 -1.99"}, "saddle of the hop": {"energy_over_the_lowest_site_eV": 0.219, "place": "a bond's middle", "nearest_neighbours_A": "2 C at 2.36", "height_over_the_clean_slab's_outermost_atom_A": 2.26, "most_displaced_atom_of_the_slab": "C, by 0.02 Å", "adatom's_Bader_charge_e": 0.49, "adatom's_Hirshfeld_moment_muB": 3.96, "cell's_moment_muB": 4.81, "change_in_the_work_function_eV": -0.58, "adatom's_rough_share_of_the_motion_along_the_path": 0.94, "atoms_around_the_adatom_A": "Nb 0.00 0.00 0.00; C 0.00 0.70 -2.25; C 0.00 -0.74 -2.25; C 1.24 1.40 -2.24; C -1.24 1.40 -2.25; C 1.24 -1.44 -2.24; C -1.24 -1.44 -2.24; C 2.46 0.69 -2.26; C -2.46 0.69 -2.26; C 2.46 -0.73 -2.26; C -2.46 -0.73 -2.26; C 1.23 2.82 -2.26; C -1.23 2.82 -2.26; C 1.23 -2.86 -2.25; C -1.23 -2.86 -2.25; C 0.00 3.53 -2.26"}}, "clean_surface": {"work_function_eV": {"r²SCAN+rVV10": 4.27, "rev-vdW-DF2": 4.4, "PBEsol": 4.31}}, "free_atom": {"moment_muB": {"r²SCAN+rVV10": 5.0, "rev-vdW-DF2": 5.0, "PBEsol": 5.0}, "has_fractional_occupations_in": ["rev-vdW-DF2", "PBEsol"]}, "notes_on_the_results": {"doubts": ["In rev-vdW-DF2 and PBEsol the spin differs between a site and its saddle. The barrier assumes that it changes freely, and a crossing of the two states elsewhere on the path could lie higher.", "The methods give the adatom unlike spins at its lowest site, with 3.5 μB in r²SCAN+rVV10, 2.3 μB in rev-vdW-DF2 and 1.0 μB in PBEsol."]}, "run_times": ["r²SCAN+rVV10 scan of a sheet's lattice constant in the DFT code (2 atoms): 6 s on 8 vCPUs (AMD EPYC).", "r²SCAN+rVV10 relaxation of a clean slab (50 atoms): 67 s on 16 vCPUs (AMD EPYC).", "search for sites and paths on the learned potential PET-MAD-S v1.6.0 (51 atoms): 109 s on 8 vCPUs (AMD EPYC).", "r²SCAN+rVV10 single points that steer the search in the DFT code, 5 runs (51 atoms): 143 to 366 s each on 16 vCPUs (AMD EPYC, AMD EPYC 9755, Intel Xeon).", "search for sites and paths on the learned potential PET-OMat-S v1.0.0, corrected to the DFT points so far, 3 runs (51 atoms): 106 to 143 s each on 8 vCPUs (AMD EPYC, Intel Xeon).", "r²SCAN+rVV10 points that settle a minimum, and its search for lower states, in the DFT code (51 atoms): 558 s on 16 vCPUs (Intel Xeon).", "r²SCAN+rVV10 points that settle a saddle, and its search for lower states, in the DFT code (51 atoms): 661 s on 16 vCPUs (AMD EPYC 9755).", "r²SCAN+rVV10 single point of a clean slab, with the search for lower states, in the DFT code (50 atoms): 53 s on 16 vCPUs (AMD EPYC).", "r²SCAN+rVV10 states of a free atom in the DFT code (1 atoms): 89 s on 8 vCPUs (AMD EPYC).", "r²SCAN+rVV10 single points for the adatom's vibrations in the DFT code, 2 runs (51 atoms): 159 to 345 s each on 16 vCPUs (AMD EPYC, Intel Xeon).", "rev-vdW-DF2 scan of a sheet's lattice constant in the DFT code (2 atoms): 8 s on 8 vCPUs (AMD EPYC).", "rev-vdW-DF2 relaxation of a clean slab, 2 runs (50 atoms): 6 to 47 s each on 16 vCPUs (AMD EPYC).", "rev-vdW-DF2 single point of a clean slab, with the search for lower states, in the DFT code (50 atoms): 43 s on 16 vCPUs (AMD EPYC).", "rev-vdW-DF2 states of a free atom in the DFT code (1 atoms): 267 s on 8 vCPUs (AMD EPYC).", "rev-vdW-DF2 points that settle a minimum, and its search for lower states, in the DFT code (51 atoms): 379 s on 16 vCPUs (Intel Xeon).", "rev-vdW-DF2 points that settle a saddle, and its search for lower states, in the DFT code (51 atoms): 435 s on 16 vCPUs (Intel Xeon).", "PBEsol scan of a sheet's lattice constant in the DFT code (2 atoms): 5 s on 8 vCPUs (AMD EPYC).", "PBEsol relaxation of a clean slab, 2 runs (50 atoms): 5 to 38 s each on 16 vCPUs (AMD EPYC).", "PBEsol single point of a clean slab, with the search for lower states, in the DFT code (50 atoms): 46 s on 16 vCPUs (AMD EPYC).", "PBEsol states of a free atom in the DFT code (1 atoms): 28 s on 8 vCPUs (AMD EPYC).", "PBEsol points that settle a minimum, and its search for lower states, in the DFT code (51 atoms): 482 s on 16 vCPUs (Intel Xeon).", "PBEsol points that settle a saddle, and its search for lower states, in the DFT code (51 atoms): 386 s on 16 vCPUs (Intel Xeon 6975P-C)."]}